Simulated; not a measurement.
{"formula": "Y3AuZn", "space_group": "Cmcm", "property": "Bader charges", "method": {"name": "r²SCAN, with Bader's analysis of an all-electron density by linearised augmented plane waves (LAPW), on the structure that was relaxed by PAW", "program": "The DFT code, after a first analysis in the DFT code", "known_error": "LAPW is used since a first analysis by PAW showed a very flat density between the atoms. There a small change of the density can create, remove or multiply the electrons outside the atoms, and the DFT code warns that even a small error or strain can change an atom's charge by over 1 e. We give no figure for LAPW's own error, and these values are for one functional, one volume and one k-mesh, and for its default basis. A larger basis can still change or remove a faint maximum."}, "notes": ["Sites are numbered by element in the order of the structure's list, and are given only where an element's atoms differ by 0.05 e or more.", "A Bader charge is not an oxidation state: in a salt it's usually smaller, and in an alloy it also counts how the atoms share the space.", "Our own script averages the atoms' charges, and gives any maximum of the density on a bond between two like atoms of a non-metal or metalloid to those atoms.", "Electrons between the atoms, as in an electride, count as an atom's unless the density has a maximum there.", "The values leave out spin–orbit coupling.", "The remaining notes are on the crystal's structure and ground state.", "r²SCAN can give a metal moments that are too large, or that the real one lacks, and can choose the wrong order."], "structure": {"cell": {"a": 5.051, "b": 19.541, "c": 5.075}, "sites": [["Y", "4c", 0, 0.0667, 0.25], ["Y", "4c", 0, 0.2486, 0.25], ["Y", "4c", 0, 0.43, 0.25], ["Au", "4c", 0, 0.6601, 0.25], ["Zn", "4c", 0, 0.8442, 0.25]], "relaxed_in": "r²SCAN", "starting_structure": "a calculated one from the Alexandria database"}, "values": {"mean_charges_e": {"Y": 1.26, "Au": -2.2, "Zn": -1.39}, "charges_of_unlike_sites_e": {"Y1": 1.05, "Y2": 1.64, "Y3": 1.08}, "mean_basin_volumes_Å3": {"Y": 20.4, "Au": 34.5, "Zn": 27.5}, "electrons_outside_the_atoms_per_formula_unit": 0.18}, "ground_state": {"method": "r²SCAN", "program": "dft", "energy_above_hull_meV_per_atom": 67, "magnetic_order": "antiferromagnetic"}, "notes_on_the_results": {"notes": ["The density has maxima away from the nuclei, whose 0.18 electrons per formula unit belong to no atom.", "Those maxima are faint: on the way to a nearby nucleus the density falls by at most 0.29%. The charges of a formula unit's atoms add up to the electrons outside the atoms, and so depend on them too.", "No other run in this record confirms LAPW's figures.", "The LAPW run was spin-polarised, and its cell of 20 atoms ended with an absolute magnetisation of 4.84 μB, for the first analysis's 4.83."]}, "run_times": {"this_property": ["r²SCAN single point with Bader charges (20 atoms, 192 k-points, spin-polarised): 2.9 min on 16 vCPUs (AMD EPYC).", "r²SCAN all-electron LAPW single point with Bader charges (20 atoms, 192 k-points, spin-polarised): 6.1 min on 16 vCPUs (Intel Xeon).", "Together these used 2.4 vCPU-hours."]}}